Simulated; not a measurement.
{"material": "amorphous Sc₀.₉Ta₀.₁O₁.₃₇N₀.₁₅ on monolayer WSe₂", "family": "amorphous insulators on monolayer channels", "design": {"channel": "WSe2", "host": "Sc", "guest": "Ta", "share": 0.1, "nitrogen": 0.1}, "what": "one periodic stack of amorphous Sc₀.₉Ta₀.₁O₁.₃₇N₀.₁₅ and monolayer WSe₂, with two interfaces", "formula": "Sc45Ta5W12H8N8O72Se24", "method": "A stack is periodic, with one perfect trigonal prismatic sheet of 12 formula units between the two faces of a film of the insulator. The film was melted and quenched alone by the learned potential PET-MAD, with every mass set to 25 u, and four hydrogens on each face, which extra anions balance (two H₂O in an oxide). Restraints kept it within 21 Å, the anions apart, and each hydrogen on an anion near its face. That potential, with D3's dispersion, laid the sheet on the film and set the stack's height. Then r²SCAN+rVV10 relaxed its atoms for up to about eight steps at Γ, and r²SCAN at one other k-point lined up the sheet and the film's middle by the potentials at their atoms. The insulator's edges are medians over 6 cells of the glass alone, which PET-MAD quenched and r²SCAN relaxed. They are from PBE0 with 1/ε∞ of exact exchange, in one snapshot of PET-MAD's zero-point and 300 K vibrations. The sheet is cut from the 2H crystal, as r²SCAN+rVV10 relaxes that. Its edges are the free sheet's in HSE06, each moved as spin–orbit coupling moves r²SCAN's. The code is our DFT code, but for the crystal, the spin–orbit shifts and the glass's ε∞, which are VASP's.", "check_against_measurements": {"summary": "This method failed its check, against 20 barriers for holes by photoemission on MoS₂ and WS₂ of one or more layers. A change of insulator was 1.31 eV off (root mean square), where 0.5 was allowed and predicting no change gives 1.28. The values were 1.0 eV off, and the worst, one each of TiO₂ and ZnO, 2.5 eV. Three changes of channel on silica were 0.95 eV off, against 0.57. Six conduction edges by internal photoemission were from 0.4 eV too low to 1.4 eV too high. These figures are from before hydrogen was tethered to the anions in the melt. The channel's gap, which the barrier for electrons subtracts, is unchecked, as are the density, the permittivity and the bonds.", "properties": {}}, "caveats": ["The barriers rest on the dipoles of the film's faces, which the potential and the assumed amount of hydrogen set, and the standard errors leave that out. The potential feels no long-range field, and nothing keeps a film unpolarised. So a stack's barriers are for the film's middle, between faces whose own can differ by 2 eV. An insulator that is grown on a sheet may meet it quite differently, and its screening of the sheet's gap isn't included.", "A stack has a gap if r²SCAN gives it over 0.3 eV at its one k-point. The others are averaged in, and the mean is unsound if they are the majority.", "By our own rule, a cell is partly crystallised if its cations' strongest Bragg peak is over half a perfect crystal's. Glassy ones have 0.15 to 0.4 of it, and some lie between.", "The hybrid's gaps of these glasses can miss those of real films by about 2 eV either way. Silica's is 9.9 eV against a measured 8.9 (Afanas'ev and Stesmans, 2000).", "The quick quench leaves defects in some films, such as molecules of water, or silicon with under four anions."], "this_stack": {"electron_barrier_ev": 1.495, "hole_barrier_ev": 1.581, "r2scan_gap_at_one_k_point_ev": 2.145}, "mean_of_all_stacks": {"electron_barrier_ev": 1.68, "hole_barrier_ev": 1.401, "percent_with_a_gap": 100.0}, "partly_crystallised": false, "strongest_bragg_peak_of_the_cations": 0.365, "closest_pair_across_without_hydrogen": {"atoms": "Se–O", "angstrom": 2.83}, "hydrogens_on_no_anion": 0, "oxygens_with_two_or_more_hydrogens": 0, "quench_ps": 14.1, "structure_from_learned_potential": {"lattice_angstrom": [[11.424, 0.0, 0.0], [-5.712, 9.894, 0.0], [0.0, 0.0, 24.556]], "sites_fractional": [["W", 0.17, 0.6667, 0.0471], ["Se", 0.8361, 0.3335, 0.9787], ["Se", 0.8362, 0.3335, 0.1141], ["W", 0.3358, 0.999, 0.0477], ["Se", 0.0036, 0.6696, 0.9803], ["Se", 0.0023, 0.6654, 0.115], ["W", 0.1684, 0.1651, 0.0475], ["Se", 0.8363, 0.8327, 0.9799], ["Se", 0.8345, 0.8332, 0.1156], ["W", 0.3362, 0.5025, 0.0473], ["Se", 0.0032, 0.1662, 0.9792], ["Se", 0.0025, 0.1671, 0.1148], ["W", 0.5033, 0.8332, 0.0471], ["Se", 0.1696, 0.501, 0.9789], ["Se", 0.1684, 0.4997, 0.1147], ["W", 0.5048, 0.3342, 0.0474], ["Se", 0.1683, 0.9973, 0.981], ["Se", 0.1691, 0.9993, 0.1153], ["W", 0.6689, 0.6664, 0.0473], ["Se", 0.3372, 0.335, 0.9813], ["Se", 0.3364, 0.3342, 0.1142], ["W", 0.836, 0.9997, 0.0472], ["Se", 0.5032, 0.667, 0.9791], ["Se", 0.5028, 0.6673, 0.1152], ["W", 0.6696, 0.1664, 0.0467], ["Se", 0.3367, 0.8336, 0.9795], ["Se", 0.3362, 0.8326, 0.1151], ["W", 0.8357, 0.5, 0.0465], ["Se", 0.5017, 0.1661, 0.9797], ["Se", 0.5035, 0.1665, 0.1148], ["W", 0.0016, 0.8333, 0.0484], ["Se", 0.6693, 0.5001, 0.9791], ["Se", 0.6704, 0.5004, 0.1149], ["W", 0.003, 0.3338, 0.0465], ["Se", 0.6702, 0.9996, 0.9793], ["Se", 0.6695, 0.0003, 0.1146], ["N", 0.7643, 0.3479, 0.6034], ["O", 0.1766, 0.4927, 0.7368], ["Sc", 0.8027, 0.5551, 0.7835], ["O", 0.8085, 0.7212, 0.3345], ["Sc", 0.3727, 0.049, 0.5529], ["N", 0.4881, 0.2601, 0.5797], ["O", 0.5341, 0.4985, 0.516], ["N", 0.2584, 0.2672, 0.7837], ["N", 0.143, 0.9965, 0.7536], ["Ta", 0.9178, 0.4803, 0.5594], ["O", 0.8234, 0.2418, 0.7552], ["O", 0.2685, 0.1933, 0.3444], ["O", 0.8852, 0.2117, 0.6505], ["Sc", 0.2668, 0.5126, 0.8057], ["Sc", 0.3, 0.0683, 0.2928], ["Sc", 0.4145, 0.8769, 0.8112], ["O", 0.4119, 0.7948, 0.3187], ["O", 0.0072, 0.5434, 0.8771], ["O", 0.5665, 0.0095, 0.5421], ["O", 0.7519, 0.8832, 0.7655], ["N", 0.6001, 0.3861, 0.4226], ["O", 0.4657, 0.8881, 0.4371], ["Ta", 0.3994, 0.5442, 0.546], ["O", 0.5336, 0.7275, 0.6923], ["O", 0.5259, 0.6413, 0.3673], ["O", 0.5822, 0.992, 0.7532], ["O", 0.2896, 0.1441, 0.2261], ["O", 0.2237, 0.0988, 0.5522], ["Sc", 0.1994, 0.7197, 0.6078], ["N", 0.9866, 0.1239, 0.5423], ["Sc", 0.3746, 0.6893, 0.3921], ["Sc", 0.9316, 0.8884, 0.7785], ["O", 0.9253, 0.8418, 0.5294], ["Sc", 0.7095, 0.1241, 0.6046], ["Sc", 0.4656, 0.3695, 0.7639], ["N", 0.9843, 0.1147, 0.7552], ["O", 0.937, 0.321, 0.4083], ["Sc", 0.4656, 0.8121, 0.5154], ["O", 0.4679, 0.1973, 0.7871], ["Sc", 0.5336, 0.9967, 0.3361], ["O", 0.8102, 0.7018, 0.7297], ["O", 0.4783, 0.0594, 0.2682], ["Sc", 0.9466, 0.408, 0.8212], ["O", 0.9197, 0.5332, 0.3676], ["O", 0.4134, 0.6271, 0.4705], ["O", 0.414, 0.521, 0.7537], ["Ta", 0.7124, 0.7857, 0.3729], ["Sc", 0.6113, 0.3482, 0.5084], ["Sc", 0.1019, 0.7282, 0.8563], ["Sc", 0.0351, 0.7501, 0.4994], ["O", 0.572, 0.1264, 0.6599], ["O", 0.672, 0.9643, 0.6488], ["Sc", 0.865, 0.9394, 0.4749], ["Sc", 0.8849, 0.3804, 0.6912], ["O", 0.0056, 0.6728, 0.5795], ["Sc", 0.2823, 0.9112, 0.43], ["O", 0.948, 0.9835, 0.8539], ["O", 0.2995, 0.696, 0.6697], ["O", 0.3357, 0.3459, 0.4348], ["O", 0.776, 0.0537, 0.4583], ["O", 0.7507, 0.283, 0.4852], ["Sc", 0.0818, 0.1866, 0.8354], ["O", 0.7208, 0.6382, 0.6137], ["Sc", 0.2822, 0.0771, 0.8163], ["Sc", 0.1905, 0.199, 0.4924], ["O", 0.5696, 0.0473, 0.8547], ["Ta", 0.5943, 0.2974, 0.6467], ["Sc", 0.8462, 0.1131, 0.3761], ["Sc", 0.1633, 0.6637, 0.732], ["O", 0.2204, 0.5008, 0.3784], ["Sc", 0.0685, 0.5301, 0.4102], ["Sc", 0.7245, 0.663, 0.5336], ["O", 0.7896, 0.5309, 0.5218], ["O", 0.3181, 0.658, 0.5613], ["O", 0.2145, 0.1455, 0.8807], ["Sc", 0.2267, 0.9483, 0.6898], ["O", 0.4811, 0.7224, 0.8261], ["O", 0.6205, 0.5323, 0.7995], ["Sc", 0.3368, 0.5406, 0.6843], ["O", 0.2501, 0.3627, 0.5459], ["O", 0.7186, 0.4093, 0.7064], ["Sc", 0.7654, 0.3609, 0.4033], ["Sc", 0.324, 0.2742, 0.6136], ["O", 0.0207, 0.1829, 0.326], ["O", 0.6807, 0.1603, 0.3786], ["Sc", 0.028, 0.9995, 0.5871], ["Sc", 0.0507, 0.3017, 0.6048], ["O", 0.1192, 0.9135, 0.3192], ["Sc", 0.9318, 0.2357, 0.4827], ["O", 0.7557, 0.3724, 0.826], ["O", 0.9648, 0.5276, 0.7528], ["Sc", 0.9814, 0.7277, 0.3528], ["O", 0.2327, 0.6803, 0.8105], ["O", 0.1819, 0.0866, 0.6513], ["Sc", 0.7862, 0.0545, 0.7269], ["O", 0.9984, 0.3729, 0.5394], ["O", 0.1908, 0.3154, 0.661], ["O", 0.2216, 0.0687, 0.4417], ["Sc", 0.8894, 0.7134, 0.6579], ["O", 0.9515, 0.7366, 0.8204], ["O", 0.0353, 0.492, 0.6279], ["Sc", 0.4773, 0.8951, 0.6845], ["Sc", 0.6406, 0.1918, 0.7929], ["O", 0.894, 0.9576, 0.3925], ["O", 0.6832, 0.9356, 0.3458], ["O", 0.2804, 0.9172, 0.8514], ["Sc", 0.4096, 0.2154, 0.4086], ["O", 0.0978, 0.3647, 0.8439], ["O", 0.2425, 0.8577, 0.5118], ["O", 0.4457, 0.3113, 0.6829], ["O", 0.0155, 0.5672, 0.4845], ["O", 0.394, 0.0439, 0.367], ["O", 0.2098, 0.7261, 0.3972], ["O", 0.4635, 0.1342, 0.4772], ["O", 0.4272, 0.5077, 0.6178], ["O", 0.0605, 0.1879, 0.4328], ["O", 0.3317, 0.923, 0.6211], ["O", 0.0891, 0.7576, 0.6764], ["O", 0.587, 0.7473, 0.5567], ["Ta", 0.1493, 0.1656, 0.723], ["Sc", 0.6079, 0.6909, 0.7648], ["O", 0.3265, 0.8814, 0.7379], ["N", 0.7127, 0.7435, 0.4488], ["Sc", 0.0928, 0.021, 0.3795], ["O", 0.0405, 0.8249, 0.4229], ["Sc", 0.6733, 0.7861, 0.6348], ["O", 0.8895, 0.8871, 0.6437], ["Sc", 0.5257, 0.5229, 0.4329], ["Sc", 0.6112, 0.0865, 0.4626], ["Sc", 0.1941, 0.3184, 0.3759], ["H", 0.3279, 0.77, 0.3008], ["H", 0.502, 0.0738, 0.2303], ["H", 0.3027, 0.2122, 0.2001], ["H", 0.0294, 0.1715, 0.2878], ["H", 0.5298, 0.7447, 0.8602], ["H", 0.285, 0.2215, 0.9002], ["H", 0.9495, 0.9391, 0.8869], ["H", 0.5462, 0.072, 0.8888]]}, "structure_after_r2scan": {"lattice_angstrom": [[11.424, 0.0, 0.0], [-5.712, 9.894, 0.0], [0.0, 0.0, 24.556]], "sites_fractional": [["W", 0.1781, 0.6762, 0.047], ["Se", 0.8446, 0.3428, 0.9777], ["Se", 0.8448, 0.3433, 0.1141], ["W", 0.3432, 0.0085, 0.0475], ["Se", 0.0127, 0.6803, 0.9794], ["Se", 0.0105, 0.6748, 0.1151], ["W", 0.1775, 0.1745, 0.0473], ["Se", 0.8443, 0.8423, 0.9799], ["Se", 0.8429, 0.8428, 0.1156], ["W", 0.344, 0.5116, 0.0473], ["Se", 0.012, 0.1758, 0.9788], ["Se", 0.0115, 0.1771, 0.1148], ["W", 0.5122, 0.8435, 0.0471], ["Se", 0.1782, 0.5109, 0.9782], ["Se", 0.1766, 0.5093, 0.115], ["W", 0.513, 0.3439, 0.047], ["Se", 0.1759, 0.0064, 0.9801], ["Se", 0.1773, 0.0087, 0.116], ["W", 0.6772, 0.6751, 0.0472], ["Se", 0.3452, 0.3448, 0.9806], ["Se", 0.3451, 0.344, 0.1145], ["W", 0.8444, 0.01, 0.0472], ["Se", 0.5114, 0.6767, 0.979], ["Se", 0.5113, 0.6767, 0.1153], ["W", 0.6782, 0.1762, 0.0464], ["Se", 0.3452, 0.8431, 0.9791], ["Se", 0.3447, 0.8425, 0.1153], ["W", 0.8445, 0.5096, 0.0459], ["Se", 0.5097, 0.1755, 0.979], ["Se", 0.5117, 0.1761, 0.1149], ["W", 0.0109, 0.8433, 0.0484], ["Se", 0.6779, 0.5098, 0.9781], ["Se", 0.6793, 0.5095, 0.1149], ["W", 0.0116, 0.3437, 0.0461], ["Se", 0.6787, 0.0094, 0.9787], ["Se", 0.6782, 0.0107, 0.115], ["N", 0.7605, 0.3492, 0.6059], ["O", 0.1749, 0.4908, 0.7375], ["Sc", 0.8022, 0.5531, 0.7867], ["O", 0.8078, 0.72, 0.334], ["Sc", 0.368, 0.0437, 0.552], ["N", 0.4837, 0.2536, 0.5802], ["O", 0.5305, 0.4947, 0.5156], ["N", 0.2564, 0.2636, 0.7841], ["N", 0.143, 0.9936, 0.7533], ["Ta", 0.914, 0.4778, 0.5604], ["O", 0.8262, 0.2399, 0.7566], ["O", 0.2649, 0.1894, 0.3442], ["O", 0.881, 0.2078, 0.6509], ["Sc", 0.2671, 0.5129, 0.8063], ["Sc", 0.2964, 0.0645, 0.2926], ["Sc", 0.4152, 0.8777, 0.8107], ["O", 0.4072, 0.7921, 0.3185], ["O", 0.0067, 0.5431, 0.8773], ["O", 0.5636, 0.0067, 0.5414], ["O", 0.753, 0.8799, 0.7649], ["N", 0.5967, 0.384, 0.4225], ["O", 0.4614, 0.8851, 0.4362], ["Ta", 0.3959, 0.5406, 0.5461], ["O", 0.5315, 0.7242, 0.6931], ["O", 0.524, 0.6401, 0.3666], ["O", 0.5826, 0.9903, 0.7527], ["O", 0.2832, 0.1453, 0.2261], ["O", 0.2202, 0.0965, 0.5517], ["Sc", 0.1972, 0.7165, 0.6079], ["N", 0.9821, 0.1199, 0.5421], ["Sc", 0.3721, 0.6867, 0.392], ["Sc", 0.9332, 0.8851, 0.7779], ["O", 0.921, 0.8382, 0.5295], ["Sc", 0.7068, 0.1186, 0.6041], ["Sc", 0.466, 0.3665, 0.7635], ["N", 0.9846, 0.1138, 0.7559], ["O", 0.9337, 0.3173, 0.4087], ["Sc", 0.4678, 0.8086, 0.5144], ["O", 0.4644, 0.1943, 0.7885], ["Sc", 0.5303, 0.994, 0.3355], ["O", 0.8096, 0.6952, 0.7299], ["O", 0.4729, 0.0544, 0.2671], ["Sc", 0.9472, 0.4059, 0.8214], ["O", 0.9166, 0.5301, 0.3682], ["O", 0.4123, 0.6256, 0.4698], ["O", 0.4129, 0.5179, 0.7543], ["Ta", 0.7106, 0.7835, 0.3721], ["Sc", 0.6065, 0.3446, 0.5093], ["Sc", 0.103, 0.7277, 0.8565], ["Sc", 0.0294, 0.7452, 0.4988], ["O", 0.5671, 0.1179, 0.6587], ["O", 0.6704, 0.96, 0.6481], ["Sc", 0.8597, 0.9344, 0.4748], ["Sc", 0.8796, 0.3754, 0.6926], ["O", 0.0028, 0.6705, 0.5795], ["Sc", 0.2771, 0.9077, 0.4292], ["O", 0.9564, 0.9825, 0.8533], ["O", 0.2977, 0.6921, 0.6695], ["O", 0.3325, 0.3428, 0.4345], ["O", 0.7723, 0.0509, 0.458], ["O", 0.745, 0.2793, 0.4853], ["Sc", 0.0819, 0.1871, 0.8358], ["O", 0.7207, 0.6358, 0.614], ["Sc", 0.2795, 0.0761, 0.8174], ["Sc", 0.1873, 0.1967, 0.4921], ["O", 0.5691, 0.0483, 0.8535], ["Ta", 0.5894, 0.2894, 0.6477], ["Sc", 0.8434, 0.1122, 0.3759], ["Sc", 0.1612, 0.6616, 0.7319], ["O", 0.2181, 0.498, 0.3794], ["Sc", 0.0655, 0.5263, 0.4104], ["Sc", 0.721, 0.6595, 0.5337], ["O", 0.7862, 0.5274, 0.5217], ["O", 0.3184, 0.658, 0.5606], ["O", 0.2202, 0.1551, 0.8825], ["Sc", 0.2281, 0.9475, 0.6891], ["O", 0.4796, 0.7215, 0.8263], ["O", 0.6191, 0.5301, 0.8005], ["Sc", 0.3343, 0.5364, 0.6851], ["O", 0.2456, 0.3604, 0.5459], ["O", 0.7035, 0.3864, 0.7126], ["Sc", 0.7627, 0.3585, 0.404], ["Sc", 0.3209, 0.2698, 0.613], ["O", 0.0178, 0.1804, 0.3258], ["O", 0.6772, 0.1579, 0.3786], ["Sc", 0.0249, 0.9955, 0.5869], ["Sc", 0.0474, 0.2996, 0.6059], ["O", 0.1173, 0.9106, 0.3192], ["Sc", 0.9282, 0.231, 0.4831], ["O", 0.7561, 0.3698, 0.8277], ["O", 0.9614, 0.5251, 0.7524], ["Sc", 0.9799, 0.7241, 0.3525], ["O", 0.2315, 0.6796, 0.8103], ["O", 0.1799, 0.0839, 0.6507], ["Sc", 0.7861, 0.0516, 0.7272], ["O", 0.9872, 0.3641, 0.5412], ["O", 0.1887, 0.3136, 0.6614], ["O", 0.2175, 0.0653, 0.441], ["Sc", 0.8905, 0.7122, 0.6581], ["O", 0.9511, 0.7347, 0.8212], ["O", 0.0325, 0.4887, 0.6285], ["Sc", 0.4766, 0.8911, 0.6843], ["Sc", 0.6408, 0.1939, 0.7912], ["O", 0.8894, 0.9556, 0.3925], ["O", 0.6796, 0.9333, 0.3459], ["O", 0.2807, 0.9166, 0.8523], ["Sc", 0.4056, 0.2123, 0.4081], ["O", 0.0997, 0.3655, 0.8453], ["O", 0.2358, 0.8552, 0.5106], ["O", 0.4406, 0.3066, 0.6826], ["O", 0.0122, 0.5624, 0.485], ["O", 0.3908, 0.0414, 0.3661], ["O", 0.2041, 0.7229, 0.3959], ["O", 0.4588, 0.1309, 0.4765], ["O", 0.4251, 0.5056, 0.6175], ["O", 0.0574, 0.1852, 0.4322], ["O", 0.3287, 0.9185, 0.6201], ["O", 0.0896, 0.7563, 0.6759], ["O", 0.5867, 0.7441, 0.5565], ["Ta", 0.1483, 0.1632, 0.7234], ["Sc", 0.6063, 0.6882, 0.7659], ["O", 0.3262, 0.8793, 0.7375], ["N", 0.71, 0.7397, 0.4483], ["Sc", 0.088, 0.0175, 0.3791], ["O", 0.0359, 0.8225, 0.4225], ["Sc", 0.6713, 0.7811, 0.6355], ["O", 0.8883, 0.8851, 0.6451], ["Sc", 0.5232, 0.5214, 0.4323], ["Sc", 0.6071, 0.0836, 0.4621], ["Sc", 0.1914, 0.3153, 0.3756], ["H", 0.3218, 0.7697, 0.3024], ["H", 0.4957, 0.0653, 0.2291], ["H", 0.3146, 0.23, 0.2079], ["H", 0.0273, 0.1667, 0.2877], ["H", 0.5271, 0.7438, 0.8607], ["H", 0.2964, 0.2406, 0.8934], ["H", 0.9579, 0.9365, 0.8858], ["H", 0.5393, 0.0737, 0.8859]]}, "definitions": "The barrier for holes is the channel's valence edge less the insulator's, and that for electrons is the insulator's conduction edge less the channel's. By our own rule, the glass's valence edge passes over one filled level for every 20 anions, which in oxides usually puts it 0.2 to 0.7 eV under the highest, and with nitrogen can put it further. Its conduction edge passes over up to as many empty levels that are spread over fewer than ten atoms.", "run_times": ["r²SCAN and HSE06 on the channel in our DFT code, 2 runs (3 to 12 atoms): 24 to 45 s each on 16 vCPUs (AMD EPYC, Intel Xeon).", "melt, quench and vibrations of the glass with PET-MAD, 6 runs (106 atoms): 2,129 to 2,845 s each on 4 vCPUs (AMD EPYC).", "r²SCAN relaxation of the glass in our DFT code, 6 runs (106 atoms): 129 to 452 s each on 16 vCPUs (AMD EPYC).", "levels of the glass in our DFT code, once with HSE06 and twice with dielectric-dependent PBE0, 6 runs (106 atoms): 219 to 296 s each on 16 vCPUs (AMD EPYC).", "melt and quench of the film with PET-MAD, 16 runs (138 atoms): 1,621 to 3,573 s each on 4 vCPUs (AMD EPYC).", "relaxation of the sheet on the film with PET-MAD and D3, 16 runs (174 atoms): 411 to 830 s each on 4 vCPUs (AMD EPYC).", "r²SCAN+rVV10 relaxation of the stack in our DFT code, 16 runs (174 atoms): 95 to 420 s each on 16 vCPUs (AMD EPYC, Intel Xeon)."]}